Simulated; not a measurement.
{"formula": "AgVO2(IO3)2", "space_group": "Pccn", "property": "a calculation that gave no result", "of": "relaxed structure and ground state", "method": {"name": "vdW-DF3-opt2", "program": "VASP 6.6.1", "in_general": "The crystal is relaxed with density functional theory in VASP, a plane-wave PAW code, using vdW-DF3-opt2, a nonlocal van der Waals functional, with spin. DFT starts from a learned potential's guess (PET-MAD or PET-OMat) where that lies near the starting structure, and from the starting structure too where the guess goes far. A few collinear magnetic orders are tried wherever a moment survives, and the relaxation keeps the starting symmetry unless such an order lowers it. All this is at 0 K, for perfectly ordered crystals, without zero-point energy, spin–orbit coupling or a Hubbard U. VASP gives the energies, forces and stresses, and our own optimiser moves the atoms and the cell, with the stress corrected for the finite cutoff."}, "notes": ["Its times may leave out other runs that it had begun."], "structure": {"relaxed_in": null, "starting_structure": "a measured one from the Crystallography Open Database", "before_relaxation": {"space_group": "Pccn", "cell": {"a": 10.709, "b": 17.599, "c": 14.286}, "sites": [["Ag", "8e", 0.2408, 0.135, 0.2419], ["Ag", "8e", 0.2472, 0.1305, 0.0127], ["V", "8e", 0.2363, 0.605, 0.2347], ["V", "8e", 0.2375, 0.6113, 0.9906], ["I", "8e", 0.0036, 0.5125, 0.3763], ["I", "8e", 0.014, 0.217, 0.6242], ["I", "8e", 0.0176, 0.7065, 0.6231], ["I", "8e", 0.0403, 0.0181, 0.3755], ["O", "8e", 0.0689, 0.1196, 0.6229], ["O", "8e", 0.0716, 0.1034, 0.1226], ["O", "8e", 0.1015, 0.1341, 0.8796], ["O", "8e", 0.1036, 0.1126, 0.3793], ["O", "8e", 0.107, 0.2466, 0.7253], ["O", "8e", 0.1085, 0.6657, 0.7213], ["O", "8e", 0.1101, 0.2498, 0.0274], ["O", "8e", 0.112, 0.5272, 0.2759], ["O", "8e", 0.1161, 0.5231, 0.4722], ["O", "8e", 0.1189, 0.6729, 0.5283], ["O", "8e", 0.1263, 0.6679, 0.024], ["O", "8e", 0.1288, 0.5194, 0.9771], ["O", "8e", 0.1345, 0.5142, 0.778], ["O", "8e", 0.1404, 0.674, 0.2209], ["O", "8e", 0.242, 0.6294, 0.8755], ["O", "8e", 0.2495, 0.5663, 0.1263]]}}, "notes_on_the_results": {"notes": ["It was stopped before it finished."]}, "run_times": {"this_calculation": ["The learned potential PET-OMat, first guess at the structure, which DFT may not use (192 atoms): 44 s on 4 vCPUs (AMD EPYC).", "VASP, vdW-DF3-opt2 single point, 2 runs (192 atoms, 2 k-points, spin-polarised, light settings): 1.9 to 5.4 h each on 32 vCPUs (AMD EPYC).", "The learned potential PET-OMat, finite-difference Hessian to precondition DFT's relaxation, 2 runs (192 atoms): 94 s each on 4 vCPUs (AMD EPYC).", "VASP, vdW-DF3-opt2 relaxation, unfinished, 2 runs (192 atoms, 2 k-points): 10 h each on 32 vCPUs.", "Together these used 871 vCPU-hours."]}}